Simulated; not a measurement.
{"formula": "BaTaF7", "space_group": "P2_1/c", "property": "band gap", "method": {"name": "HSE06, without phonons or spin–orbit coupling, but for the values that name the coupling", "program": "dft", "known_error": "We have no test on such crystals, and in our tests on other compounds of early transition metals HSE06 was usually wider than the measured gap, mostly an edge of absorption, by 0.4 to 1.0 eV."}, "notes": ["The change that spin–orbit coupling makes to the gap is from HSE06 made self-consistent with it.", "HSE06's band edges weren't searched for again with the coupling, so its gap with that may really be narrower."], "caution": "The crystal's structure or ground state is in some doubt; see the notes after the results.", "structure": {"cell": {"a": 4.891, "b": 9.844, "c": 12.999, "beta": 104.97}, "sites": [["Ba", "4e", 0.2462, 0.172, 0.4924], ["Ta", "4e", 0.354, 0.5106, 0.6815], ["F", "4e", 0.08, 0.6521, 0.667], ["F", "4e", 0.0847, 0.0938, 0.079], ["F", "4e", 0.2225, 0.0733, 0.2923], ["F", "4e", 0.2517, 0.5899, 0.0047], ["F", "4e", 0.3963, 0.6342, 0.325], ["F", "4e", 0.3725, 0.1002, 0.7076], ["F", "4e", 0.4921, 0.6076, 0.5781]], "relaxed_in": "r²SCAN", "starting_structure": "a calculated one from the Alexandria database"}, "values": {"band_gap_eV": 6.78, "gap_type": "direct", "valence_top_at": "Γ", "conduction_bottom_at": "Γ", "least_direct_gap_eV": 6.78, "band_gap_with_spin_orbit_eV": 6.66, "least_direct_gap_with_spin_orbit_eV": 6.66}, "ground_state": {"method": "r²SCAN", "program": "dft", "energy_above_hull_meV_per_atom": 63, "band_gap_eV": 5.35, "band_gap_with_spin_orbit_eV": 5.23, "magnetic_order": "none"}, "notes_on_the_results": {"notes": ["The remaining notes are on the crystal's structure and ground state.", "The crystal's relaxation moved far from the starting structure.", "The crystal lies 63 meV per atom above another structure of this formula, one from the Materials Project in space group Pa-3.", "The ground state's band edges weren't searched for again with spin–orbit coupling, so its gap with that may be too wide."]}, "run_times": {"this_property": ["HSE06 single point with band energies (36 atoms, 12 k-points, bands at 6 k-points): 40 s on 32 vCPUs (Intel Xeon).", "HSE06 single point (36 atoms, 6 k-points): 14 s on 16 vCPUs (AMD EPYC).", "HSE06+SOC single point (36 atoms, 6 k-points): 1.7 min on 32 vCPUs (Intel Xeon).", "Together these used 80 vCPU-minutes."]}}